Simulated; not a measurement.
{"property": "adsorption energy", "adsorbate": "O", "adsorbate_name": "oxygen atom", "adsorbate_formula": "O", "surface": "bare NiO(100)", "series": ["Adsorption of single atoms on bare NiO(100), changing the element", "Adsorption of OHx on bare NiO(100), changing the number of H", "Adsorption of O on bare oxides, changing the oxide"], "definition": "The energy of the slab with one adsorbate, less those of the relaxed clean slab and the free adsorbate, so that a negative one means binding. It has no zero-point, thermal or spin–orbit term.", "method": "Plane-wave PAW DFT, with a dipole correction and Gaussian smearing of 0.01 eV, extrapolated to none. r²SCAN+rVV10 relaxed the slabs at a cutoff of 570 eV with the Γ point. rev-vdW-DF2, RPBE-D3 and HSE06-D3 are self-consistent single points on those structures, at 510 eV. D3 is the dftd3 library's, with zero damping for RPBE and Becke–Johnson damping for HSE06. The free adsorbate is in a box, at Γ. The DFT code's cutoffs are the middle of a smooth edge, and its single points have its search for lower electronic states. Its runs with the adsorbate are spin-polarised, with a free moment.", "slab": "The slab was cut from the bulk crystal, with 3 planes, of which the lowest is held. Its (111) planes of Ni have opposed moments, and the lattice is cubic, at that state's relaxed volume. Its back is bare and relaxed. Its cell has 48 Ni and 48 O, and one adsorbate on one side, which is 0.73 per nm².", "search": "The learned potential PET-MAD with D3 and another learned potential proposed poses from 128 starts and 8 further moves. DFT took a few steps in 7 trials, and went on to relax 2. The search didn't look for reactions with the surface or for sites beneath it, which may lie lower. Starts were put in contact, so a barrier may lie between the gas and a structure here.", "known_errors": "Against 25 measured energies of small molecules on bare MgO, TiO₂ and ZnO, r²SCAN+rVV10 passed our check. It missed them by 0.12 eV on average (20% of their mean), always binding too strongly, and changes between like cases by 0.08 eV (23%). The other methods' errors in the energies were 9% in rev-vdW-DF2, 17% in RPBE-D3, 24% in HSE06-D3 and 19% in ωB97M-V. None of those adsorbates was a radical or a reactive fragment, so this case counts as unchecked. In 76 adsorptions of molecules on silicon and, less often, its oxide and nitride, mostly weak ones, the mean differences from our values corrected to CCSD(T) were 8% (0.05 eV) for r²SCAN+rVV10, 10% for rev-vdW-DF2, 12% for ωB97M-V, 15% for RPBE-D3 and 17% for HSE06-D3. In 70 random cases, two searches that were at least as thorough as this one differed by over 0.05 eV in five (by up to 1.2 eV, or about 50%), and in a sixth only one of them found a minimum with the molecule whole. So a lower structure is missed in a few per cent or more. In 25 cases, 1.3 to 2 times the area moved the energy by 0.02 eV on average (1%), and 0.19 at most. In 27 cases on nine crystalline faces, a slab half as thick again moved it by 0.01 eV on average (1%) and 0.08 at most, but on rutile TiO₂(110) the thickness moved it by up to 0.3 eV (12%).", "notes": ["No Hubbard U is applied to Ni."], "adsorption_energy_eV": {"r²SCAN+rVV10": -2.3, "rev-vdW-DF2": -3.1, "RPBE-D3": -2.79, "HSE06-D3": -1.19}, "the_same_from_half_of_O2_eV": {"r²SCAN+rVV10": 0.53, "rev-vdW-DF2": -0.02, "RPBE-D3": 0.1, "HSE06-D3": 1.52}, "in_r²SCAN+rVV10": {"geometry": {"about": "A bond here is a distance within 0.4 Å of the sum of two covalent radii, or 0.3 Å with H.", "binding": "It is bonded to 1 Ni of the surface.", "bonds_to_the_surface": {"adsorbate O to surface Ni (which had bonds to 5 O)": {"ang": [1.68], "bond_index_ICOBI": [1.21]}}, "height_of_its_lowest_O_over_the_outermost_Ni_and_O_ang": 2.0, "largest_move_in_the_slab_but_for_H_ang": {"Ni": 0.32}, "shortest_distance_to_its_periodic_images_ang": 11.74}, "parts_of_the_energy_eV": {"straining_the_slab": 0.43, "joining_the_two_in_those_shapes": -2.73}, "rVV10's_term_within_the_whole_eV": -0.07, "bader_charges_e": {"net_on_the_adsorbate's_atoms": -0.52, "at_its_closest_bonds_before_and_after": {"surface Ni (which had bonds to 5 O)": [1.25, 1.45]}}, "shift_of_the_vacuum_level_on_adsorption_eV": 0.38, "moments_muB": {"free_adsorbate": 2.0, "clean_slab": 0.0, "slab_with_the_adsorbate": 2.0, "of_which_on_the_adsorbate_by_hirshfeld": 1.26, "sum_of_the_slab's_atoms'_sizes_clean_and_covered": [77.9, 78.3]}, "vibrations": {"about": "Harmonic and unscaled. The slab is fixed but for atoms bonded to the adsorbate (unless 6.5 or more times as heavy as their partner), so some modes are partly the slab's. The zero-point change is with all of it fixed. The adsorbed list has only modes with over 12% of their kinetic energy on the adsorbate. Modes against the surface are rough, and those under 100 cm⁻¹ aren't listed.", "adsorbed_per_cm": [734], "change_of_zero_point_energy_on_adsorption_eV": 0.06}, "other_relaxed_structures": [{"binding": "It is bonded to 2 Ni and 1 O of the surface. Within the slab 2 Ni–O bonds opened.", "closest_bonds": ["adsorbate O to surface Ni (which had bonds to 5 O), 1.92 Å", "adsorbate O to surface Ni (which had bonds to 5 O), 1.92 Å"], "energy_from_the_same_zero_eV": -2.22}], "structure": {"about": "In Å, from the slab's nearest atom, with z along the outward normal.", "cell_ang": [[11.737, 0.0, 0.0], [0.0, 11.737, 0.0], [0.0, 0.0, 21.0]], "adsorbate": ["O -0.01 0.00 1.68"], "nearest_atoms_of_the_slab": ["Ni 0.00 0.00 0.00", "O -1.47 -1.47 -0.34", "O -1.47 1.47 -0.34", "O 1.46 -1.47 -0.34", "O 1.46 1.47 -0.34", "Ni -2.94 0.00 -0.33", "Ni -0.01 -2.93 -0.33", "Ni -0.01 2.93 -0.33", "Ni 2.93 0.00 -0.33", "O 0.00 0.00 -2.35"]}}, "orbital_levels_from_the_vacuum_eV": {"about": "A thin slab's edges differ from a thick crystal's, and may be those of either face. An empty level within 1.2 eV of the vacuum is left out.", "r²SCAN+rVV10": {"clean_slab_over_the_whole_zone": {"highest_filled": -4.78, "lowest_empty": -2.9}, "free_adsorbate": {"highest_filled": -7.89, "lowest_empty": -5.43}, "with_the_adsorbate_on_the_mesh": {"highest_filled": -5.14, "lowest_empty": -4.62, "shares_of_those_on_the_adsorbate": [0.0, 0.51]}}, "HSE06": {"clean_slab_over_the_whole_zone": {"highest_filled": -5.59, "lowest_empty": -2.0}, "free_adsorbate": {"highest_filled": -9.06, "lowest_empty": -4.72}, "with_the_adsorbate_on_the_mesh": {"highest_filled": -5.83, "lowest_empty": -4.33, "shares_of_those_on_the_adsorbate": [0.0, 0.6]}}}, "runs_below": "They are those on the slab with its adsorbate, and any that ran out of memory. The references' had like inputs, and are left out with their warnings. The first steps were stopped after six on purpose, which the DFT code can call a failure.", "run_times": ["relaxations with a learned potential, and not DFT (97 atoms): 7 s on one shared H100.", "search for poses with the learned potential PET-MAD-S 1.6.0 and D3 (97 atoms): 543 s on 16 vCPUs (AMD EPYC).", "r²SCAN+rVV10 first steps from several poses in the DFT code, 2 runs (97 atoms): 474 to 1,058 s each on 8 vCPUs (AMD EPYC).", "r²SCAN+rVV10 relaxation (97 atoms): 63 s on 8 vCPUs (AMD EPYC).", "r²SCAN+rVV10 forces at displaced structures, for vibrations, in the DFT code (97 atoms): 772 s on 8 vCPUs (AMD EPYC).", "r²SCAN+rVV10 single point, 2 runs (97 atoms): 318 to 476 s each on 8 vCPUs (AMD EPYC).", "rev-vdW-DF2 and RPBE single points (97 atoms): 361 s on 8 vCPUs (AMD EPYC).", "HSE06 single point (97 atoms): 33 s on one H200."]}